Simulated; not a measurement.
{"formula": "Tl3OCl", "space_group": "P6_3/mmc", "property": "spin–orbit splittings at the band edges", "method": {"name": "r²SCAN with spin–orbit coupling", "program": "dft", "known_error": "In our tests on 11 semiconductors with no atom heavier than tellurium, r²SCAN's split-off energies were typically 5% under the measured ones (in Carrier and Wei, arXiv:cond-mat/0403409), while its gaps are usually too narrow, and its spin splittings have had only one test against measurement (Sakano et al., arXiv:1205.3005)."}, "notes": ["The bands, and so the gap, were made self-consistent with spin–orbit coupling, with no atom moved.", "The crystal has an inversion, which with time reversal keeps every level twofold, so no band's spins are split.", "The remaining notes are on the crystal's structure and ground state.", "The gap in r²SCAN+rVV10 is typically 20 to 30% too narrow, by our tests.", "With spin–orbit coupling a gap in r²SCAN+rVV10 is usually too narrow, so it needn't be nearer the real one than the gap without."], "values": {"r²SCAN_gap_without_the_coupling_eV": 1.66, "r²SCAN_gap_with_the_coupling_eV": 1.43, "valence_top_at": "M", "conduction_bottom_at": "M", "valence_spin_splitting_meV": 0, "valence_spin_splitting_coefficient_α_eV_Å": 0, "conduction_spin_splitting_meV": 0, "conduction_spin_splitting_coefficient_α_eV_Å": 0}, "structure": {"cell": {"a": 6.866, "c": 6.231}, "sites": [["Tl", "6h", 0.8334, 0.6668, 0.25], ["O", "2a", 0, 0, 0], ["Cl", "2c", "1/3", "2/3", 0.25]], "relaxed_in": "r²SCAN+rVV10", "starting_structure": "a calculated one from the Open Quantum Materials Database"}, "ground_state": {"method": "r²SCAN+rVV10", "program": "dft", "energy_above_hull_meV_per_atom": 34, "magnetic_order": "none"}, "notes_on_the_results": {"notes": ["Without the coupling, neither edge is a threefold level that lies clear of the other bands, so no split-off energy is given."]}, "run_times": {"this_property": ["r²SCAN single point, 2 runs (10 atoms): 4 s (4×4×4 k-mesh) and 6 s (6×6×6 k-mesh) on 4 vCPUs (AMD EPYC).", "r²SCAN single point with band energies, 2 runs (10 atoms, 4×4×4 k-mesh): 4 s (bands at 12 k-points) and 6 s (bands at 40 k-points) on 4 vCPUs (AMD EPYC).", "r²SCAN+SOC single point with band energies (10 atoms, 4×4×4 k-mesh, with a search for the band edges over many further k-points): 7 s on 16 vCPUs (AMD EPYC).", "Together these used 3.2 vCPU-minutes."]}}